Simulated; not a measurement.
{"formula": "MgZn4O5", "space_group": "P3m1", "property": "electric field gradients and quadrupole couplings", "method": {"name": "r²SCAN", "program": "dft", "known_error": "In our tests on 74 crystals, 83 quadrupole couplings of various elements lay typically 10% from the measured ones, and within 25% four times in five, though small ones can be far off."}, "notes": ["The gradients are for atoms at rest. Vzz is the tensor's principal value of largest size. A coupling is the size of eQVzz/h, for the isotope's tabulated quadrupole moment Q (Stone, IAEA, INDC(NDS)-0833, 2021). A site's number counts its element's sites in the structure's order.", "The remaining notes are on the crystal's structure and ground state.", "The gap of an oxide of Zn, Cd, In or tetravalent Sn in r²SCAN is often half the real one."], "structure": {"cell": {"a": 3.246, "c": 25.893}, "sites": [["Mg", "1a", 0, 0, 0], ["Mg", "1a", 0, 0, 0.1992], ["Zn", "1a", 0, 0, 0.3981], ["Zn", "1a", 0, 0, 0.5985], ["Zn", "1a", 0, 0, 0.7991], ["Zn", "1b", "1/3", "2/3", 0.0984], ["Zn", "1b", "1/3", "2/3", 0.2977], ["Zn", "1b", "1/3", "2/3", 0.4983], ["Zn", "1b", "1/3", "2/3", 0.6988], ["Zn", "1b", "1/3", "2/3", 0.8992], ["O", "1a", 0, 0, 0.1228], ["O", "1a", 0, 0, 0.3215], ["O", "1a", 0, 0, 0.5219], ["O", "1a", 0, 0, 0.7225], ["O", "1a", 0, 0, 0.9236], ["O", "1b", "1/3", "2/3", 0.0221], ["O", "1b", "1/3", "2/3", 0.2214], ["O", "1b", "1/3", "2/3", 0.4217], ["O", "1b", "1/3", "2/3", 0.6222], ["O", "1b", "1/3", "2/3", 0.8227]], "relaxed_in": "r²SCAN", "starting_structure": "a calculated one from the Materials Project"}, "values": {"sites": {"Mg1": {"Vzz_1e21_V_per_m2": 0.6, "asymmetry": 0.0, "isotope": "25Mg", "quadrupole_coupling_size_MHz": 2.89, "highest_NQR_line_MHz": 0.868}, "Mg2": {"Vzz_1e21_V_per_m2": 0.6, "asymmetry": 0.0, "isotope": "25Mg", "quadrupole_coupling_size_MHz": 2.89, "highest_NQR_line_MHz": 0.868}, "Zn1": {"Vzz_1e21_V_per_m2": 0.76, "asymmetry": 0.0, "Vzz_axis": "along c (towards a neighbouring O)", "isotope": "67Zn", "quadrupole_coupling_size_MHz": 2.25, "highest_NQR_line_MHz": 0.676}, "Zn2": {"Vzz_1e21_V_per_m2": 0.73, "asymmetry": 0.0, "Vzz_axis": "along c (towards a neighbouring O)", "isotope": "67Zn", "quadrupole_coupling_size_MHz": 2.16, "highest_NQR_line_MHz": 0.648}, "Zn3": {"Vzz_1e21_V_per_m2": 0.74, "asymmetry": 0.0, "Vzz_axis": "along c (towards a neighbouring O)", "isotope": "67Zn", "quadrupole_coupling_size_MHz": 2.19, "highest_NQR_line_MHz": 0.658}, "Zn4": {"Vzz_1e21_V_per_m2": -0.084, "asymmetry": 0.0, "Vzz_axis": "along c (towards a neighbouring O)", "isotope": "67Zn", "quadrupole_coupling_size_MHz": 0.248, "highest_NQR_line_MHz": 0.075}, "Zn5": {"Vzz_1e21_V_per_m2": 0.23, "asymmetry": 0.0, "Vzz_axis": "along c (towards a neighbouring O)", "isotope": "67Zn", "quadrupole_coupling_size_MHz": 0.664, "highest_NQR_line_MHz": 0.199}, "Zn6": {"Vzz_1e21_V_per_m2": 0.74, "asymmetry": 0.0, "Vzz_axis": "along c (towards a neighbouring O)", "isotope": "67Zn", "quadrupole_coupling_size_MHz": 2.17, "highest_NQR_line_MHz": 0.651}, "Zn7": {"Vzz_1e21_V_per_m2": 0.73, "asymmetry": 0.0, "Vzz_axis": "along c (towards a neighbouring O)", "isotope": "67Zn", "quadrupole_coupling_size_MHz": 2.16, "highest_NQR_line_MHz": 0.649}, "Zn8": {"Vzz_1e21_V_per_m2": 0.44, "asymmetry": 0.0, "Vzz_axis": "along c (towards a neighbouring O)", "isotope": "67Zn", "quadrupole_coupling_size_MHz": 1.31, "highest_NQR_line_MHz": 0.394}, "O1": {"Vzz_1e21_V_per_m2": -3.43, "asymmetry": 0.0, "isotope": "17O", "quadrupole_coupling_size_MHz": 2.12, "highest_NQR_line_MHz": 0.637}, "O2": {"Vzz_1e21_V_per_m2": -0.28, "asymmetry": 0.0, "isotope": "17O", "quadrupole_coupling_size_MHz": 0.175, "highest_NQR_line_MHz": 0.052}, "O3": {"Vzz_1e21_V_per_m2": -0.34, "asymmetry": 0.0, "isotope": "17O", "quadrupole_coupling_size_MHz": 0.211, "highest_NQR_line_MHz": 0.063}, "O4": {"Vzz_1e21_V_per_m2": -0.34, "asymmetry": 0.0, "isotope": "17O", "quadrupole_coupling_size_MHz": 0.211, "highest_NQR_line_MHz": 0.063}, "O5": {"Vzz_1e21_V_per_m2": -3.5, "asymmetry": 0.0, "isotope": "17O", "quadrupole_coupling_size_MHz": 2.17, "highest_NQR_line_MHz": 0.65}, "O6": {"Vzz_1e21_V_per_m2": 3.37, "asymmetry": 0.0, "isotope": "17O", "quadrupole_coupling_size_MHz": 2.09, "highest_NQR_line_MHz": 0.626}, "O7": {"Vzz_1e21_V_per_m2": 3.37, "asymmetry": 0.0, "isotope": "17O", "quadrupole_coupling_size_MHz": 2.08, "highest_NQR_line_MHz": 0.625}, "O8": {"Vzz_1e21_V_per_m2": -0.35, "asymmetry": 0.0, "isotope": "17O", "quadrupole_coupling_size_MHz": 0.217, "highest_NQR_line_MHz": 0.065}, "O9": {"Vzz_1e21_V_per_m2": -0.34, "asymmetry": 0.0, "isotope": "17O", "quadrupole_coupling_size_MHz": 0.208, "highest_NQR_line_MHz": 0.062}, "O10": {"Vzz_1e21_V_per_m2": -0.33, "asymmetry": 0.0, "isotope": "17O", "quadrupole_coupling_size_MHz": 0.205, "highest_NQR_line_MHz": 0.062}}}, "ground_state": {"method": "r²SCAN", "program": "dft", "energy_above_hull_meV_per_atom": 22, "magnetic_order": "none"}, "run_times": {"this_property": ["r²SCAN single point with electric field gradients (20 atoms, 225 k-points): 22 s on 4 vCPUs (AMD EPYC)."]}}